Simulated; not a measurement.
{"formula": "Zr2Ni2Zn3", "space_group": "C2/m", "property": "relaxed structure and formation energy", "method": {"name": "r²SCAN", "program": "dft", "known_error": "On alloys and other crystals with few anions or none in our tests, it missed measured formation enthalpies by 0.05 eV per atom and volumes by 1.5% on average. Its competing phases and elements may have used any of our builds. Put on one zero, their energies agreed within 0.13 meV per atom in nine of ten, but about one magnetic run in fifty ended in another state."}, "notes": ["A learned potential took the relaxation's first steps, and DFT finished it. No distortion of lower symmetry was looked for, except any that an order of spins or orbitals brings, so the crystal may be unstable against one.", "The hull is built from a list of measured and predicted phases of these elements, in the same method. Most of those were relaxed by a learned potential and then loosely by DFT, which in a few left the potential's cell as it was.", "In our tests the cohesive energies of 22 transition metals missed by 0.4 eV per atom on average, and a compound carries its elements' errors in proportion.", "The states at the Fermi level are averaged over about 0.1 eV.", "A label such as Zn1 counts that element's sites, in the structure's order.", "The formation energy is relative to ω-Zr (lower in r²SCAN than its usual form), ferromagnetic fcc Ni and hcp Zn."], "structure": {"cell": {"a": 9.163, "b": 4.044, "c": 5.977, "beta": 104.18}, "sites": [["Zr", "4i", 0.3803, 0, 0.6449], ["Ni", "4i", 0.1029, 0, 0.6657], ["Zn", "2a", 0, 0, 0], ["Zn", "4i", 0.2929, 0, 0.1235]], "relaxed_in": "r²SCAN", "before_relaxation": {"source": "a calculated one from the Alexandria database", "space_group": "C2/m", "cell": {"a": 9.309, "b": 4.061, "c": 6.045, "beta": 103.96}, "sites": [["Zr", "4i", 0.3803, 0, 0.6436], ["Ni", "4i", 0.1032, 0, 0.663], ["Zn", "2a", 0, 0, 0], ["Zn", "4i", 0.2934, 0, 0.1254]]}}, "values": {"formation_energy_eV_per_atom": -0.357, "energy_above_hull_meV_per_atom": 60, "cohesive_energy_eV_per_atom": 3.94, "band_gap_eV": 0.0, "states_at_fermi_level_per_eV_per_atom": 0.5, "unenhanced_sommerfeld_coefficient_mJ_per_K2_per_mol_of_atoms": 1.18, "density_g_per_cm3": 7.67, "volume_Å3_per_atom": 15.34, "magnetic_order": "none", "dimensions_of_bonding": 3, "is_polar": false, "nearest_neighbours_Å": {"Ni–Ni": 2.38, "Ni–Zn": 2.41, "Zr–Ni": 2.57}, "neighbours": {"Zr": "5 Ni (1 at 2.57, 2 at 2.77 and 2 at 2.85 Å), 7 Zn at 2.94 to 3.15 Å and 3 Zr (1 at 3.11 and 2 at 3.28 Å)", "Ni": "1 Ni at 2.38 Å, 4 Zn (1 at 2.41, 2 at 2.45 and 1 at 2.86 Å) and 5 Zr (1 at 2.57, 2 at 2.77 and 2 at 2.85 Å)", "Zn1": "2 Ni at 2.41 Å, 6 Zn (2 at 2.60 and 4 at 2.99 Å) and 4 Zr at 2.94 Å [distorted cuboctahedron]", "Zn2": "3 Ni (2 at 2.45 and 1 at 2.86 Å), 5 Zn (2 at 2.51, 1 at 2.60 and 2 at 2.99 Å) and 5 Zr at 2.98 to 3.15 Å"}, "lowest_mixture_of_other_formulas": [{"formula": "ZrNiZn", "space_group": "P-62m", "share_of_atoms": 0.571, "formation_energy_eV_per_atom": -0.448, "structure_is_from": "OQMD"}, {"formula": "ZrNi2Zn3", "space_group": "P6/mmm", "share_of_atoms": 0.286, "formation_energy_eV_per_atom": -0.357, "structure_is_from": "Alexandria"}, {"formula": "ZrZn2", "space_group": "Fd-3m", "share_of_atoms": 0.143, "formation_energy_eV_per_atom": -0.374, "structure_is_from": "the Materials Project"}], "energy_above_that_mixture_meV_per_atom": 55}, "notes_on_the_results": {"notes": ["The crystal lies 60 meV per atom above another structure of this formula, one built by analogy with a form of Zr₂Pd₂Zn₃, in space group C2/m too but with its atoms arranged differently. That structure has a formation energy of −0.417 eV per atom and 15.2 Å³ per atom, and is listed with 7 atoms in its primitive cell. On its own mesh of k-points, that structure's gap is zero in r²SCAN.", "No lower state came from starting with parallel or opposed spins."]}, "run_times": {"relaxation_and_ground_state": ["The learned potential PET-OMat, first guess at the structure, which DFT may not use (7 atoms): 13 s on 4 vCPUs (AMD EPYC).", "r²SCAN single point, 6 runs (7 atoms): from 12 s (288 k-points, light settings) to 39 s (288 k-points, spin-polarised, light settings) on 4 vCPUs (Intel Xeon), summing to 2.3 min.", "r²SCAN single point, 5 runs: from 6 s (7 atoms, 972 k-points) to 30 s (14 atoms, 144 k-points, spin-polarised, light settings) on 16 vCPUs, summing to 59 s.", "r²SCAN relaxation (7 atoms, 384 k-points, 6 steps): 25 s on 16 vCPUs (Intel Xeon).", "r²SCAN single point with band energies (7 atoms, 450 k-points, bands at 546 k-points): 21 s on 16 vCPUs (Intel Xeon).", "Together these used 38 vCPU-minutes."]}}